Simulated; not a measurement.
{"formula": "As2Te2S", "space_group": "P-1", "property": "large polarons", "method": {"name": "r²SCAN+rVV10, by Fröhlich's model and Feynman's solution of it, from the band masses, the Born charges and the vibrations at Γ, with the response to a field in r²SCAN", "program": "dft", "known_error": "In our tests on six simple semiconductors and halides, the electrons' coupling lay within 20% of the value that follows from measurements in five (listed by Devreese, arXiv:cond-mat/0004497) and was half of it in CuCl (whose measured phonon we took from memory), and holes, edges of d or f bands and compounds of Pb, Bi or Po weren't tested."}, "notes": ["Spin–orbit coupling is left out. Where an edge is made of the levels of As or Te, other than s levels, it can change that carrier's mass severalfold, and the other values change with the mass.", "Masses are in electron masses, at the polar phonons' energy from each band edge, and α is the Fröhlich coupling. The model leaves out short-range forces, which can trap a carrier whatever its α.", "Here k is in the reciprocal vectors of the cell that is given."], "caution": "Some of these results are doubtful; see the notes after them.", "values": {"electron_frohlich_coupling": 0.234, "electron_polaron_binding_meV": 4.6, "electron_polaron_mass_m_e": 0.29, "hole_frohlich_coupling": 0.369, "hole_polaron_binding_meV": 7.4, "hole_polaron_mass_m_e": 0.88, "mean_longitudinal_polar_phonon_meV": 20}, "structure": {"cell": {"a": 6.094, "b": 6.685, "c": 7.64, "alpha": 80.08, "beta": 79.14, "gamma": 77.26}, "sites": [["As", "2i", 0.0673, 0.2429, 0.2349], ["As", "2i", 0.3547, 0.7342, 0.1245], ["Te", "2i", 0.2194, 0.2193, 0.8892], ["Te", "2i", 0.399, 0.3708, 0.3314], ["S", "2i", 0.2, 0.9068, 0.361]], "relaxed_in": "r²SCAN+rVV10", "starting_structure": "a calculated one from the Alexandria database"}, "ground_state": {"method": "r²SCAN+rVV10", "program": "dft", "energy_above_hull_meV_per_atom": 59, "magnetic_order": "none"}, "notes_on_the_results": {"notes": ["ε∞ is 11.39 and ε₀ is 13.7, and 1/ε∞ − 1/ε₀, as a mean over directions, is 0.0141. The longitudinal polar modes that screen most lie between 9 and 45 meV. One mean stands for them only roughly.", "Electrons, at a point near k = (0.45, 0.28, 0.38): the conductivity mass is 0.28, and α uses ⟨√m⟩² = 0.35. Summed over the polar modes, α is 0.23, and with a mean phonon of 20 meV the length √(ħ/2mω) is 23.5 Å. The polaron is bound by 4.6 meV, and its mass is 0.29. With the band's anisotropy, the coupling is taken to add to the polaron's mass as α = 0.29 would in a round band. By direction and band, the masses run from about 0.13 to 0.85 or more, so one mass stands for them only roughly.", "Holes, at the zone-boundary point k = (0.5, 0, 0): the conductivity mass is 0.80, and α uses ⟨√m⟩² = 1.1. Summed over the polar modes, α is 0.37, and with a mean phonon of 20 meV the length √(ħ/2mω) is 13.5 Å. The polaron is bound by 7.4 meV, and its mass is 0.88. With the band's anisotropy, the coupling is taken to add to the polaron's mass as α = 0.58 would in a round band. By direction and band, the masses run from about 0.32 to 4.2 or more, so one mass stands for them only roughly. Another valley at a point near k = (0.44, 0.25, 0.19), 0.12 eV further from the gap, is left out.", "With so narrow a calculated gap, ε∞ and a light band's mass can be far off, and the polarons' values with them.", "The remaining notes are on the crystal's structure and ground state.", "The crystal's relaxation moved far from the starting structure.", "Another structure of this formula, one built by analogy with a form of Bi₂Te₂S, in space group R-3m, whose strongest bonds, judged by their lengths, form layers, lies 28 meV per atom below the crystal.", "In r²SCAN+rVV10, a gap as narrow as this crystal's is often half the real one, or less."]}, "run_times": {"this_property": ["r²SCAN+rVV10 finite-difference Γ-point phonons with their ground state (10 atoms, 144 k-points): 6.5 min on 16 vCPUs (Intel Xeon).", "r²SCAN DFPT permittivity and Born charges with their ground state (10 atoms, 144 k-points, 360-point k-mesh for the density and further k-points of its own for the field's response): 3.8 min on 16 vCPUs (AMD EPYC).", "r²SCAN+rVV10 single point with band energies, 6 runs (10 atoms, 80 k-points): from 9 s (bands at 1 k-point) to 38 s (bands at 393 k-points) on 16 vCPUs (Intel Xeon), summing to 2.0 min.", "Together these used 3.3 vCPU-hours."]}}